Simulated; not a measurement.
{"formula": "MgGa2Se4", "space_group": "I-4", "property": "Seebeck coefficient against doping and temperature", "of": {"carriers": "holes"}, "method": {"name": "Boltzmann equation at a constant relaxation time, on HSE06's bands with spin–orbit coupling, as our own script fitted them to its levels and r²SCAN's", "program": "The DFT code and BoltzTraP2 26.3.1", "known_error": "In our only tests with gaps over 1 eV in r²SCAN, on three oxides and TiCoSb, whose gaps reach 2.2 eV, it fell short of all 14 measured coefficients, typically by a third."}, "notes": ["BoltzTraP2 interpolated the bands from 228 k-points that symmetry leaves distinct, and misses further points near the edges by about 1 meV.", "Each mass is that of one parabolic band with as many holes and the same conductivity or Seebeck coefficient.", "The values without an axis are for grains of all orientations side by side.", "While one sign of carrier conducts, the coefficient depends on how the relaxation time changes with energy, and not on its length. The second set of values has scattering in proportion to the density of states, which in doped crystals missed measurements by more, nearly always falling short, and sometimes had the wrong sign.", "The highest power factor is sought among the dopings of 10¹⁷ to 10²¹ per cm³ that give the coefficient the carriers' own sign, and leave the Fermi level within 0.5 eV of the gap.", "Doping only moves the Fermi level in the static crystal's bands, which is crude at 10²¹ per cm³. Phonon drag and polarons are left out, and whether the crystal can be so doped or so heated isn't calculated.", "The remaining notes are on the crystal's structure and ground state.", "The gap in r²SCAN+rVV10 is typically 20 to 30% too narrow, by our tests."], "caution": "The crystal's structure or ground state is in some doubt; see the notes after the results.", "values": {"net_doping_per_cm3": [1e+18, 1e+19, 1e+20, 1e+21], "seebeck_coefficient_microvolt_per_K": {"300 K": [564, 367, 182, 63], "600 K": [667, 469, 276, 115], "900 K": [727, 529, 333, 155]}, "seebeck_coefficient_with_scattering_by_density_of_states_microvolt_per_K": {"300 K": [502, 306, 127, 22], "600 K": [595, 398, 206, 51], "900 K": [653, 454, 259, 85]}, "seebeck_coefficient_by_axis_microvolt_per_K": {"a": {"300 K": [561, 364, 179, 59], "600 K": [661, 463, 270, 107], "900 K": [718, 520, 324, 145]}, "c": {"300 K": [570, 373, 189, 68], "600 K": [678, 481, 288, 128], "900 K": [743, 545, 349, 171]}}, "conductivity_over_relaxation_time_1e18_per_ohm_m_s": {"300 K": [0.028, 0.28, 2.7, 23], "600 K": [0.025, 0.25, 2.4, 21], "900 K": [0.021, 0.21, 2.1, 18]}, "conductivity_over_relaxation_time_by_axis_1e18_per_ohm_m_s": {"a": {"300 K": [0.029, 0.29, 2.8, 22], "600 K": [0.025, 0.25, 2.4, 20], "900 K": [0.02, 0.2, 2.0, 17]}, "c": {"300 K": [0.026, 0.26, 2.6, 24], "600 K": [0.025, 0.25, 2.5, 23], "900 K": [0.023, 0.23, 2.3, 21]}}, "fermi_level_below_the_valence_band_top_eV": {"300 K": [-0.1, -0.04, 0.03, 0.18], "600 K": [-0.27, -0.15, -0.02, 0.16], "900 K": [-0.46, -0.28, -0.1, 0.12]}, "conductivity_mass_in_electron_masses": {"300 K": [1.0, 1.0, 1.0, 1.2], "600 K": [1.1, 1.1, 1.2, 1.3], "900 K": [1.3, 1.3, 1.4, 1.6]}, "seebeck_mass_in_electron_masses": {"300 K": [1.7, 1.7, 1.8, 2.1], "600 K": [1.9, 1.9, 1.9, 2.1], "900 K": [2.0, 2.0, 2.1, 2.1]}, "highest_power_factor_over_relaxation_time_1e10_W_per_m_K2_s": {"300 K": 10, "600 K": 28, "900 K": 43}, "doping_at_that_power_factor_per_cm3": {"300 K": 3e+20, "600 K": 7e+20, "900 K": 9e+20}, "seebeck_coefficient_at_that_power_factor_microvolt_per_K": {"300 K": 113, "600 K": 137, "900 K": 160}, "gap_of_these_bands_eV": 2.83}, "structure": {"cell": {"a": 5.719, "c": 10.741}, "sites": [["Mg", "2a", 0, 0, 0], ["Ga", "2b", 0, 0, 0.5], ["Ga", "2c", 0, 0.5, 0.25], ["Se", "8g", 0.2308, 0.2445, 0.6357]], "relaxed_in": "r²SCAN+rVV10", "starting_structure": "a calculated one, made by putting other elements into a structure from the Materials Project or the Crystallography Open Database and relaxing it with the learned potential PET-OMat"}, "ground_state": {"method": "r²SCAN+rVV10", "program": "dft", "energy_above_hull_meV_per_atom": 0, "magnetic_order": "none"}, "notes_on_the_results": {"notes": ["The bands are r²SCAN's, corrected by a fit to HSE06's own levels at 37 k-points. Near the edges the fit misses a point that is left out of it by about 2 meV, on average.", "The bands have a gap of 2.83 eV, against a gap of 2.42 eV in r²SCAN with spin–orbit coupling.", "Within 0.3 eV of their top, the valence bands have maxima at Γ (one valley, shared by 2 bands).", "The remaining notes are on the crystal's structure and ground state.", "Learned potentials relaxed some other structures of this formula and put them higher, and DFT didn't calculate them, so one may still be lower."]}, "run_times": {"this_property": ["r²SCAN single point, 2 runs (7 atoms): 7 s (4×4×4 k-mesh) and 14 s (245 k-points) on 4 vCPUs (AMD EPYC).", "r²SCAN single point with band energies, 5 runs (7 atoms, 4×4×4 k-mesh): from 8 s (bands at 15 k-points) to 14 s (bands at 62 k-points) on 4 vCPUs (AMD EPYC), summing to 53 s.", "r²SCAN+SOC single point with band energies, 3 runs (7 atoms, 4×4×4 k-mesh): from 15 s (bands at 39 k-points) to 31 s (bands at 123 k-points) on 16 vCPUs (AMD EPYC), summing to 72 s.", "r²SCAN+SOC single point with band energies (7 atoms, 4×4×4 k-mesh, bands at 6 k-points): 16 s on 4 vCPUs (AMD EPYC).", "Gaussian-process model of a hybrid's correction to the bands, 3 runs: 1 to 2 s each on 4 vCPUs (Intel Xeon), summing to 4 s.", "HSE06+SOC single point with band energies, 2 runs (7 atoms, 3×3×3 k-mesh, light settings): 89 s (bands at 13 k-points) and 2.0 min (bands at 18 k-points) on 16 vCPUs (AMD EPYC).", "BoltzTraP2, band interpolation and Boltzmann transport (7 atoms, 14 bands, 228 irreducible k-points): 6 s on 4 vCPUs (Intel Xeon).", "BoltzTraP2, band interpolation and search for valleys (7 atoms, 14 bands, 228 irreducible k-points): 3 s on 4 vCPUs (Intel Xeon).", "Together these used 82 vCPU-minutes."]}}